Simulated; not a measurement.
{"formula": "YMg2Bi2", "space_group": "P-3m1", "property": "electric field gradients and quadrupole couplings", "method": {"name": "r²SCAN+rVV10", "program": "dft", "known_error": "In our tests on 74 crystals, 83 quadrupole couplings of various elements lay typically 10% from the measured ones, and within 25% four times in five, though small ones can be far off."}, "notes": ["The gradients are for atoms at rest. Vzz is the tensor's principal value of largest size. A coupling is the size of eQVzz/h, for the isotope's tabulated quadrupole moment Q (Stone, IAEA, INDC(NDS)-0833, 2021, and for Bi arXiv:2503.19488). The gradients are calculated with harder PAW data than usual, which can change the gradients at elements other than Bi by about a tenth.", "Spin–orbit coupling is left out, which can move the gradients at and beside Bi. In our tests it moved some heavy elements' by next to nothing, and Bi's in Bi₂Se₃ by over half."], "caution": "Some of these results are doubtful; see the notes after them.", "values": {"sites": {"Y": {"Vzz_1e21_V_per_m2": -0.55, "asymmetry": 0.0}, "Mg": {"Vzz_1e21_V_per_m2": -0.15, "asymmetry": 0.0, "isotope": "25Mg", "quadrupole_coupling_size_MHz": 0.739, "highest_NQR_line_MHz": 0.222}, "Bi": {"Vzz_1e21_V_per_m2": -3.23, "asymmetry": 0.0, "Vzz_axis": "along c (towards a neighbouring Mg)", "isotope": "209Bi", "quadrupole_coupling_size_MHz": 33.0, "highest_NQR_line_MHz": 5.5}}}, "structure": {"cell": {"a": 4.748, "c": 7.321}, "sites": [["Y", "1a", 0, 0, 0], ["Mg", "2d", "1/3", "2/3", 0.357], ["Bi", "2d", "1/3", "2/3", 0.7609]], "relaxed_in": "r²SCAN+rVV10", "starting_structure": "a calculated one from the Alexandria database"}, "ground_state": {"method": "r²SCAN+rVV10", "program": "dft", "energy_above_hull_meV_per_atom": 99, "magnetic_order": "none"}, "notes_on_the_results": {"notes": ["By Löwdin's projections, Bi's p orbital along the axis of Vzz holds 1.53 electrons, and the two across it 1.51 each on average. These counts move charge from anions to cations, so they compare only between sites with like neighbours, and to about 0.03 electron. In our tests an imbalance of under 0.2 electron followed the gradient poorly.", "At Y and Mg, a coarser mesh of k-points may change the gradient by up to a quarter, or by 0.04 × 10²¹ V/m² where it is small."]}, "run_times": {"this_property": ["r²SCAN+rVV10 single point with electric field gradients, 2 runs (5 atoms, 800 eV cutoff): 12 s (1,728 k-points) and 23 s (3,179 k-points) on 16 vCPUs.", "r²SCAN+rVV10 single point (5 atoms, 756 k-points): 10 s on 4 vCPUs (AMD EPYC).", "Together these used 10 vCPU-minutes."]}}